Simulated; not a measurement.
{"formula": "FeTeCl7", "space_group": "P1", "property": "magnetic ordering temperature, exchange couplings and magnons", "method": {"name": "r²SCAN+U+rVV10 (U = 2.5 eV on Fe) fit to collinear orders' energies, with a classical Monte Carlo", "program": "The DFT code and UppASD 6.0.2", "known_error": "On oxides and fluorides with a U it was mostly too low, and came within a quarter of the measured ordering temperature for 7 of 9 in our first test but only 1 of 11 in a second, where it gave 0.1 to 2 times the measured one, and it was far too high for a ferromagnetic iodide."}, "notes": ["These values belong to the calculated collinear order, which may well not be the real one, and another order would have others.", "The couplings are from the energies of collinear orders, with the relaxed crystal held. 23 runs were made, in cells of up to 36 atoms. The k-meshes have 12 to 24 points.", "The Curie–Weiss temperature is much rougher than an ordering temperature, and can have the wrong sign where couplings compete.", "A coupling's neighbours are the number of such pairs that an atom of its first site has, on average.", "With the same couplings, quantum spins S would have mean-field and Curie–Weiss temperatures (S + 1)/S times as large as these classical ones.", "With a U the couplings and magnons may still be too strong. Classical spins order too low, which can hide that in the temperature.", "An element's sites are numbered as they come in the structure.", "The values leave out spin–orbit coupling.", "The remaining notes are on the crystal's structure and ground state.", "In our tests on five chlorides and bromides, the gap in r²SCAN with a U was up to 1.5 eV too narrow.", "r²SCAN+U+rVV10 can choose the wrong magnetic order, or give one to a crystal that really has none."], "caution": "Some of these results are doubtful; see the notes after them.", "values": {"curie_temperature_K": null, "mean_field_temperature_K": null, "curie_weiss_temperature_K": -12, "model_keeps_the_order": null, "magnon_bandwidth_meV": null, "mean_spins_with_what_they_induce_μB": {"Fe1": 5.0, "Fe2": 5.0}, "chief_couplings": [{"pair": "Fe1–Fe2", "distance_Å": 6.21, "neighbours": 1, "spins": "opposed", "J_meV": -0.1}, {"pair": "Fe1–Fe2", "distance_Å": 6.49, "neighbours": 1, "spins": "opposed", "J_meV": -0.51}, {"pair": "Fe1–Fe2", "distance_Å": 6.54, "neighbours": 1, "spins": "opposed", "J_meV": -0.24}, {"pair": "Fe1–Fe2", "distance_Å": 6.62, "neighbours": 1, "spins": "opposed", "J_meV": -0.4}, {"pair": "Fe1–Fe2", "distance_Å": 7.26, "neighbours": 1, "spins": "opposed", "J_meV": -0.98}, {"pair": "Fe1–Fe2", "distance_Å": 7.66, "neighbours": 1, "spins": "opposed", "J_meV": -0.29}, {"pair": "Fe1–Fe1", "distance_Å": 6.45, "neighbours": 2, "spins": "parallel", "J_meV": -0.46}, {"pair": "Fe2–Fe2", "distance_Å": 6.45, "neighbours": 2, "spins": "parallel", "J_meV": -0.09}]}, "structure": {"cell": {"a": 6.449, "b": 8.289, "c": 9.815, "alpha": 85.28, "beta": 77.41, "gamma": 82.4}, "sites": [["Fe", "1a", 0, 0, 0], ["Fe", "1a", 0.2566, 0.4247, 0.4519], ["Te", "1a", 0.4471, 0.3824, 0.9737], ["Te", "1a", 0.6939, 0.8104, 0.4305], ["Cl", "1a", 0.0522, 0.6413, 0.5495], ["Cl", "1a", 0.1559, 0.3737, 0.258], ["Cl", "1a", 0.1544, 0.505, 0.8849], ["Cl", "1a", 0.2255, 0.2166, 0.5987], ["Cl", "1a", 0.3394, 0.0535, 0.9458], ["Cl", "1a", 0.4218, 0.9254, 0.3173], ["Cl", "1a", 0.4807, 0.7998, 0.6539], ["Cl", "1a", 0.5603, 0.6264, 0.0148], ["Cl", "1a", 0.5954, 0.4788, 0.3931], ["Cl", "1a", 0.6764, 0.3549, 0.7568], ["Cl", "1a", 0.7948, 0.2138, 0.1007], ["Cl", "1a", 0.8185, 0.054, 0.4572], ["Cl", "1a", 0.9011, 0.9268, 0.8212], ["Cl", "1a", 0.9942, 0.7914, 0.1598]], "relaxed_in": "r²SCAN+U+rVV10 (U = 2.5 eV on Fe)", "starting_structure": "a measured one from the Crystallography Open Database"}, "ground_state": {"method": "r²SCAN+U+rVV10", "program": "dft", "energy_above_hull_meV_per_atom": 18, "magnetic_order": "ferrimagnetic"}, "notes_on_the_results": {"notes": ["They are fitted to E = −Σ J e·e over pairs of unit vectors, so a positive J favours parallel spins. There are 11 couplings, out to 8.3 Å, which take in those of longer bonds. Of the couplings, 3 are too small to tell from none, and taken as none. The fit misses the energies by 0.04 meV per spin, where those energies span 2.5 meV per spin. So large a misfit could hide weak couplings that matter, so the results are rough.", "All of one atom's couplings add up to: Fe1 +1.60, Fe2 +2.32 meV. In such a sum each counts as positive where it favours this order. In the model, parallel spins lie 2.5 meV per spin above this order, with the structure held.", "Cooled in UppASD, the model ends in a spiral or canted state, 0.07 meV per spin below this order. That gain is 6.3% of the cooled state's energy. In that state the Fe1–Fe1 pairs at 6.45 Å that are parallel in this order have a mean cosine of −0.22, and the Fe1–Fe2 pairs at 6.49 Å that are opposed in this order have a mean cosine of −0.64. The gain is under twice what the fit misses its own energies by, so it doesn't show which state is really lower.", "In a classical Monte Carlo (UppASD) the cooled state orders at 3.7 K, against 8.0 K in mean field. Since that state isn't the collinear order that was calculated, neither of its temperatures is given as a value.", "The remaining notes are on the crystal's structure and ground state.", "Its opposed Fe moments are equal, as in an antiferromagnet, and it counts as ferrimagnetic only because no symmetry relates their sites."]}, "run_times": {"this_property": ["r²SCAN+U+rVV10 single point, 23 runs (spin-polarised): from 14 s (18 atoms, 24 k-points) to 43 s (36 atoms, 12 k-points) on 16 vCPUs (AMD EPYC), summing to 11 min.", "UppASD, classical Heisenberg Monte Carlo temperature scan with the model's ground state (2 spins and 8 couplings per cell, supercells of some thousands of spins): 29 s on 16 vCPUs (AMD EPYC).", "Together these used 3.1 vCPU-hours."]}}